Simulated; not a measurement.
{"series": "Permittivity and gap: rutile TiO₂ with 1 Al for Ti and 1 Ta for Ti in 8 formula units, in the lowest arrangement found, as a (hkl) film at 0% biaxial strain", "what_changes": "the film's plane", "about": "These values are gathered from the members' own records, and the series may have further members that aren't given here. A pair of members is compared in the methods that have both. The methods disagree on it if two put it in opposite orders, each by more than any stated margin, and it's otherwise too close to tell if one is within that margin. Signs are counted likewise. A percentage is null where the mean size is within the margin. Agreement between methods doesn't show that they're right.", "quantities": [{"quantity": "1000 over the static permittivity normal to the film", "methods_and_checks": ["DFT in VASP at 0 K, in small ordered cells, from structures that the learned potential PET-MAD proposed. Each functional has its own relaxations. A ferroelectric cell's permittivity is that of one frozen domain. So a dopant or strain that makes it more polar can lower it here, and yet raise it at room temperature, by bringing the Curie point nearer. No such permittivity has a check against measurements. Of the checks against measurements that bear on such cells, r²SCAN+rVV10 passed 1 and missed 4, as the members' records say. It missed the check of changes with doping and alloying. A doped cell is one arrangement in one shape of cell, either of which can decide the sign of a change. Undoped rutile TiO₂ is much too soft here. Its permittivity in r²SCAN+rVV10 is about 270 along a and 440 along c, against a measured 90 and 167 at room temperature, and 115 and 251 at 4 K (Samara and Peercy). So it probably turns polar too readily with strain or dopants. In PBEsol even the stress-free crystal distorts, by its vibration at (½, ½, ¼), which the real one doesn't."], "members": [{"member": "(001)", "note": "As the cell repeats, its added Al and Ta atoms form endless rows of sites under 4.7 Å apart. By formal charges, its ions' shifts give a polarisation in µC/cm² of 6.6 in r²SCAN+rVV10, 7.4 in PBEsol and 6.7 in the LDA. Its own record lists a doubt.", "r²SCAN+rVV10": 10.9, "PBEsol": 9.3, "LDA": 10.8}, {"member": "(110)", "note": "As the cell repeats, its added Al and Ta atoms form endless rows of sites under 4.7 Å apart. By formal charges, its ions' shifts give a polarisation in µC/cm² of 6.6 in r²SCAN+rVV10, 7.4 in PBEsol and 6.7 in the LDA. Its own record lists a doubt.", "r²SCAN+rVV10": 7.0, "PBEsol": 7.0, "LDA": 7.0}], "agreement": {"margin": 0.3, "all methods": {"on_each_member's_sign": {"agree": 2, "disagree": 0}, "on_each_pair's_order": {"agree": 1, "disagree": 0}}, "PBEsol against r²SCAN+rVV10": {"on_each_member's_sign": {"agree": 2, "disagree": 0}, "on_each_pair's_order": {"agree": 1, "disagree": 0}, "mean_difference": -0.8, "mean_absolute_difference_as_percent_of_the_mean_size": 8.9, "mean_absolute_difference_in_changes_between_members_as_percent_of_their_mean_size": 41.0}, "LDA against r²SCAN+rVV10": {"on_each_member's_sign": {"agree": 2, "disagree": 0}, "on_each_pair's_order": {"agree": 1, "disagree": 0}, "mean_difference": -0.05, "mean_absolute_difference_as_percent_of_the_mean_size": 0.6, "mean_absolute_difference_in_changes_between_members_as_percent_of_their_mean_size": 2.6}}}, {"quantity": "1000 over the mean static permittivity", "methods_and_checks": ["DFT in VASP at 0 K, in small ordered cells, from structures that the learned potential PET-MAD proposed. Each functional has its own relaxations. A ferroelectric cell's permittivity is that of one frozen domain. So a dopant or strain that makes it more polar can lower it here, and yet raise it at room temperature, by bringing the Curie point nearer. No such permittivity has a check against measurements. Of the checks against measurements that bear on such cells, r²SCAN+rVV10 passed 1 and missed 4, as the members' records say. It missed the check of changes with doping and alloying. A doped cell is one arrangement in one shape of cell, either of which can decide the sign of a change. Undoped rutile TiO₂ is much too soft here. Its permittivity in r²SCAN+rVV10 is about 270 along a and 440 along c, against a measured 90 and 167 at room temperature, and 115 and 251 at 4 K (Samara and Peercy). So it probably turns polar too readily with strain or dopants. In PBEsol even the stress-free crystal distorts, by its vibration at (½, ½, ¼), which the real one doesn't."], "members": [{"member": "(001)", "note": "As the cell repeats, its added Al and Ta atoms form endless rows of sites under 4.7 Å apart. By formal charges, its ions' shifts give a polarisation in µC/cm² of 6.6 in r²SCAN+rVV10, 7.4 in PBEsol and 6.7 in the LDA. Its own record lists a doubt.", "r²SCAN+rVV10": 9.4, "PBEsol": 8.4, "LDA": 9.5}, {"member": "(110)", "note": "As the cell repeats, its added Al and Ta atoms form endless rows of sites under 4.7 Å apart. By formal charges, its ions' shifts give a polarisation in µC/cm² of 6.6 in r²SCAN+rVV10, 7.4 in PBEsol and 6.7 in the LDA. Its own record lists a doubt.", "r²SCAN+rVV10": 9.4, "PBEsol": 8.4, "LDA": 9.5}], "agreement": {"margin": 0.3, "all methods": {"on_each_member's_sign": {"agree": 2, "disagree": 0}, "on_each_pair's_order": {"agree": 0, "disagree": 0, "too_close_to_tell": 1}}, "PBEsol against r²SCAN+rVV10": {"on_each_member's_sign": {"agree": 2, "disagree": 0}, "on_each_pair's_order": {"agree": 0, "disagree": 0, "too_close_to_tell": 1}, "mean_difference": -1.0, "mean_absolute_difference_as_percent_of_the_mean_size": 10.6, "mean_absolute_difference_in_changes_between_members_as_percent_of_their_mean_size": null}, "LDA against r²SCAN+rVV10": {"on_each_member's_sign": {"agree": 2, "disagree": 0}, "on_each_pair's_order": {"agree": 0, "disagree": 0, "too_close_to_tell": 1}, "mean_difference": 0.1, "mean_absolute_difference_as_percent_of_the_mean_size": 1.1, "mean_absolute_difference_in_changes_between_members_as_percent_of_their_mean_size": null}}}, {"quantity": "the permittivity between fields of ±1 MV/cm normal to the film", "methods_and_checks": ["DFT in VASP at 0 K, in small ordered cells, from structures that the learned potential PET-MAD proposed. Each functional has its own relaxations. Of the checks against measurements that bear on such cells, r²SCAN+rVV10 passed none and missed 1, as the members' records say. A doped cell is one arrangement in one shape of cell, either of which can decide the sign of a change."], "members": [{"member": "(001)", "note": "As the cell repeats, its added Al and Ta atoms form endless rows of sites under 4.7 Å apart. Its own record lists a doubt.", "r²SCAN+rVV10": 91.6, "PBEsol": 108.0, "LDA": 92.3}, {"member": "(110)", "note": "As the cell repeats, its added Al and Ta atoms form endless rows of sites under 4.7 Å apart. The field switches it in r²SCAN+rVV10 and the LDA. Its own record lists a doubt.", "r²SCAN+rVV10": 203.0, "PBEsol": 159.0, "LDA": 187.0}], "agreement": {"margin": 4.8, "all methods": {"on_each_member's_sign": {"agree": 2, "disagree": 0}, "on_each_pair's_order": {"agree": 1, "disagree": 0}}, "PBEsol against r²SCAN+rVV10": {"on_each_member's_sign": {"agree": 2, "disagree": 0}, "on_each_pair's_order": {"agree": 1, "disagree": 0}, "mean_difference": -13.8, "mean_absolute_difference_as_percent_of_the_mean_size": 20.5, "mean_absolute_difference_in_changes_between_members_as_percent_of_their_mean_size": 54.2}, "LDA against r²SCAN+rVV10": {"on_each_member's_sign": {"agree": 2, "disagree": 0}, "on_each_pair's_order": {"agree": 1, "disagree": 0}, "mean_difference": -7.65, "mean_absolute_difference_as_percent_of_the_mean_size": 5.7, "mean_absolute_difference_in_changes_between_members_as_percent_of_their_mean_size": 15.0}}}, {"quantity": "the gap, in eV", "methods_and_checks": ["DFT in VASP at 0 K, in small ordered cells, from structures that the learned potential PET-MAD proposed. Each functional has its own relaxations, but for the hybrids and any G₀W₀, which are on the r²SCAN+rVV10 structures. Of the checks against measurements that bear on such cells, HSE06 passed 1 and missed none, as the members' records say. A doped cell is one arrangement in one shape of cell, either of which can decide the sign of a change."], "members": [{"member": "(001)", "note": "As the cell repeats, its added Al and Ta atoms form endless rows of sites under 4.7 Å apart. Its own record lists a doubt.", "r²SCAN+rVV10": 2.35, "PBEsol": 1.99, "LDA": 1.94, "HSE06": 3.56, "dielectric-dependent hybrid": 3.33}, {"member": "(110)", "note": "As the cell repeats, its added Al and Ta atoms form endless rows of sites under 4.7 Å apart. Its own record lists a doubt.", "r²SCAN+rVV10": 2.35, "PBEsol": 1.99, "LDA": 1.94, "HSE06": 3.56, "dielectric-dependent hybrid": 3.33}], "agreement": {"margin": 0.02, "all methods": {"on_each_member's_sign": {"agree": 2, "disagree": 0}, "on_each_pair's_order": {"agree": 0, "disagree": 0, "too_close_to_tell": 1}}, "PBEsol against r²SCAN+rVV10": {"on_each_member's_sign": {"agree": 2, "disagree": 0}, "on_each_pair's_order": {"agree": 0, "disagree": 0, "too_close_to_tell": 1}, "mean_difference": -0.36, "mean_absolute_difference_as_percent_of_the_mean_size": 15.3, "mean_absolute_difference_in_changes_between_members_as_percent_of_their_mean_size": null}, "LDA against r²SCAN+rVV10": {"on_each_member's_sign": {"agree": 2, "disagree": 0}, "on_each_pair's_order": {"agree": 0, "disagree": 0, "too_close_to_tell": 1}, "mean_difference": -0.41, "mean_absolute_difference_as_percent_of_the_mean_size": 17.4, "mean_absolute_difference_in_changes_between_members_as_percent_of_their_mean_size": null}, "HSE06 against r²SCAN+rVV10": {"on_each_member's_sign": {"agree": 2, "disagree": 0}, "on_each_pair's_order": {"agree": 0, "disagree": 0, "too_close_to_tell": 1}, "mean_difference": 1.21, "mean_absolute_difference_as_percent_of_the_mean_size": 51.5, "mean_absolute_difference_in_changes_between_members_as_percent_of_their_mean_size": null}, "dielectric-dependent hybrid against r²SCAN+rVV10": {"on_each_member's_sign": {"agree": 2, "disagree": 0}, "on_each_pair's_order": {"agree": 0, "disagree": 0, "too_close_to_tell": 1}, "mean_difference": 0.98, "mean_absolute_difference_as_percent_of_the_mean_size": 41.7, "mean_absolute_difference_in_changes_between_members_as_percent_of_their_mean_size": null}}}]}